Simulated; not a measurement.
{"formula": "ThSnCl6", "space_group": "P-31c", "property": "orbital make-up of the electronic states", "method": {"name": "r²SCAN+rVV10, with Löwdin's projections of the states", "program": "our DFT code", "known_error": "In our tests on 61 crystals, our DFT code and VASP agreed within 0.05 eV on a centre and 1 point on a share nine times in ten, but another choice of orbitals often changes a share by 10 to 60% of itself, and typically moves a centre by 0.1 eV, or by 0.3 for an early metal's d and 0.7 for a metal's p."}, "notes": ["Our DFT code projects the states on free atoms' orbitals, made orthogonal by Löwdin's method, and our own script averages over energy, so counts and shares are approximate.", "A shell's centre is the mean energy of the middle 80% of its filled states, over all its element's atoms, and its marks are the means around their 10% and 90% points. Its count includes its share of the bonds, so a formally empty shell has one too.", "Energies are from the valence-band top, and states are counted down to −12 eV, or −17 for Th 6d, Sn 5s, Sn 5p and Cl 3p. A shell may have gaps between its marks, so its centre is a mean and needn't be a level. Weight in a distant band can pull a mark far out, and the centre too.", "The shares of the highest filled and the lowest empty state are means over any states that are degenerate with them. Those within 0.3 eV can differ, since a flatter band nearby can outweigh that state.", "In reality the 5f states of Th are much changed by spin–orbit coupling and by correlation, which are left out, so their figures are only a rough guide.", "The rest of the states lies in shells that aren't named, such as most elements' outer s, or in no orbital, as between the atoms. Most metals' empty p shells aren't projected on, so their neighbours' counts and shares take in part of that weight.", "The d shell of Th is wide enough to take in part of the neighbours' states, so its weight in the filled states can be too high.", "The f shell of Th is empty in the free atom, so its count is mixed in from other states, and its weight in the filled states depends much on the projection.", "r²SCAN puts the empty f levels of Th too low, so their share of the lowest empty states can be too high.", "These states are calculated without spin–orbit coupling, which would split Sn 5p, Th 5f and Th 6d.", "The remaining notes are on the crystal's structure and ground state.", "The gap of a halide in r²SCAN+rVV10 is typically 25 to 35% too narrow, by our tests.", "With spin–orbit coupling a gap in r²SCAN+rVV10 is usually too narrow, so it needn't be nearer the real one than the gap without."], "values": {"filled_shells": {"Th 6d": {"electrons_per_atom": 2.0, "centre_eV": null, "lower_mark_eV": null, "upper_mark_eV": -2.1}, "Th 5f": {"electrons_per_atom": 0.6, "centre_eV": -2.24, "lower_mark_eV": -3.2, "upper_mark_eV": -1.2}, "Sn 5s": {"electrons_per_atom": 1.9, "centre_eV": -4.51, "lower_mark_eV": -7.2, "upper_mark_eV": -0.4}, "Sn 5p": {"electrons_per_atom": 1.2, "centre_eV": null, "lower_mark_eV": null, "upper_mark_eV": -2.7}, "Cl 3p": {"electrons_per_atom": 5.4, "centre_eV": -2.56, "lower_mark_eV": -3.9, "upper_mark_eV": -1.7}}, "shares_within_0.3_eV_of_the_valence_band_top_percent": {"Cl 3p": 60, "Sn 5s": 32, "Th 5f": 3, "Th 6d": 2, "the rest": 3}, "shares_within_0.3_eV_of_the_conduction_band_bottom_percent": {"Th 5f": 66, "Sn 5p": 18, "Th 6d": 9, "Cl 3p": 2, "the rest": 5}, "shares_of_the_highest_filled_state_percent": {"Cl 3p": 61, "Sn 5s": 32, "Th 5f": 4, "the rest": 2}, "shares_of_the_lowest_empty_state_percent": {"Th 5f": 46, "Sn 5p": 31, "Th 6d": 15, "Cl 3p": 1, "the rest": 7}}, "structure": {"cell": {"a": 6.644, "c": 12.709}, "sites": [["Th", "2c", "1/3", "2/3", 0.25], ["Sn", "2b", 0, 0, 0], ["Cl", "12i", -0.0058, 0.3444, 0.1277]], "relaxed_in": "r²SCAN+rVV10", "starting_structure": "a calculated one, made by putting other elements into a structure from the Materials Project or the Crystallography Open Database and relaxing it with the learned potential PET-OMat"}, "ground_state": {"method": "r²SCAN+rVV10", "program": "our DFT code", "energy_above_hull_meV_per_atom": 75, "magnetic_order": "none"}, "notes_on_the_results": {"notes": ["Part of Th 6d lies far down, among the s bands, which pull its lower mark down to −14.9 eV, and can pull its centre too, which comes out at −5.06 eV, so neither is given as a value.", "Part of Sn 5p lies far down, among the s bands, which pull its lower mark down to −14.5 eV, and can pull its centre too, which comes out at −5.06 eV, so neither is given as a value."]}, "run_times": {"this_property": ["Our DFT code, r²SCAN+rVV10 single point with density of states (16 atoms, 75 k-points, 500-point k-mesh for the density of states): 16 s on 16 vCPUs (AMD EPYC)."]}}